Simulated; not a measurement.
{"formula": "IrZnSn4", "space_group": "C2/m", "property": "electric field gradients and quadrupole couplings", "method": {"name": "r²SCAN", "program": "dft", "known_error": "These runs use's own PAW data, which differ from the ground state's."}, "notes": ["The gradients are for atoms at rest. Vzz is the tensor's principal value of largest size. A coupling is the size of eQVzz/h, for the isotope's tabulated quadrupole moment Q (Stone, IAEA, INDC(NDS)-0833, 2021). A site's number counts its element's sites in the structure's order.", "Spin–orbit coupling is left out, which can move the gradients at and beside Ir and Sn. In our tests it moved some heavy elements' by next to nothing, and Bi's in Bi₂Se₃ by over half.", "The remaining notes are on the crystal's structure and ground state.", "r²SCAN puts grey tin, the reference for Sn, about 0.1 eV per atom too far below white tin, the metal (against the real difference in Mehl et al., arXiv:2010.07168). So a metal's formation energy can be about 0.1 eV too high for each Sn atom, as our fit to measured intermetallics also finds, with a wide scatter. That changes its energy above the hull only where elemental Sn is a competing phase."], "caution": "Some of these results are doubtful; see the notes after them.", "values": {"sites": {"Ir": {"Vzz_1e21_V_per_m2": 2.81, "asymmetry": 0.63, "Vzz_axis": "at 89° to its shortest bond (to Sn)", "isotope": "191Ir", "quadrupole_coupling_size_MHz": 55.4, "highest_NQR_line_MHz": 29.5}, "Zn": {"Vzz_1e21_V_per_m2": -5.9, "asymmetry": 0.19, "isotope": "67Zn", "quadrupole_coupling_size_MHz": 17.4, "highest_NQR_line_MHz": 5.19}, "Sn1": {"Vzz_1e21_V_per_m2": 5.86, "asymmetry": 0.55}, "Sn2": {"Vzz_1e21_V_per_m2": -2.25, "asymmetry": 0.89}, "Sn3": {"Vzz_1e21_V_per_m2": -6.98, "asymmetry": 0.77}}}, "structure": {"cell": {"a": 9.598, "b": 9.554, "c": 7.092, "beta": 127.31}, "sites": [["Ir", "4g", 0, 0.2471, 0], ["Zn", "4f", 0.25, 0.25, 0.5], ["Sn", "4i", 0.0059, 0, 0.2243], ["Sn", "4i", 0.3017, 0, 0.7655], ["Sn", "8j", 0.1404, 0.3436, 0.772]], "relaxed_in": "r²SCAN", "starting_structure": "a calculated one from the Alexandria database"}, "ground_state": {"method": "r²SCAN", "program": "dft", "energy_above_hull_meV_per_atom": 144, "magnetic_order": "none"}, "notes_on_the_results": {"notes": ["By Löwdin's projections in the DFT code, Ir's d orbitals hold 8.21 electrons, and dxy + dx²−y² − (dxz + dyz)/2 − dz² is −0.13, with z along the axis of Vzz. These counts move charge from anions to cations, so they compare only between sites with like neighbours, and to about 0.03 electron. A positive imbalance makes Vzz more positive, but uneven p orbitals, which aren't counted, often outweigh it.", "The gradient at Ir is less sure than the known error says.", "At Zn, Sn1, Sn2 and Sn3, a coarser mesh of k-points may change the gradient by up to a quarter, or by 0.04 × 10²¹ V/m² where it is small.", "Where the asymmetry is near 1, Vzz's sign and axis say little."]}, "run_times": {"this_property": ["r²SCAN single point with electric field gradients (12 atoms, 810 k-points): 28 s on 16 vCPUs (Intel Xeon).", "r²SCAN single point with electric field gradients on a coarser k-mesh as a check (12 atoms, 360 k-points): 53 s on 4 vCPUs (Intel Xeon).", "r²SCAN single point (12 atoms, 360 k-points): 18 s on 16 vCPUs (AMD EPYC).", "Together these used 16 vCPU-minutes."]}}